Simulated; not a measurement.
{"series": "Knocking Zn, kicked with one shared ligand, off bare wurtzite ZnO(10-10), along the normal, after a modification (O replaced by 2 F)", "what_changes": "the coverage, and with it the site", "about": "These values are gathered from the members' own records, and the series may have further members that aren't given here. A pair of members is compared in the methods that have both. The methods disagree on it if two put it in opposite orders, each by more than any stated margin, and it's otherwise too close to tell if one is within that margin. Signs are counted likewise. A percentage is null where the mean size is within the margin. Agreement between methods doesn't show that they're right.", "quantities": [{"quantity": "the least kick that takes it off, in eV", "methods_and_checks": ["Molecular dynamics in r²SCAN in VASP, on few k-points, with each threshold found to within 3%. Where surfaces are compared, each has one site, chosen for its few bonds to the host, and beside a foreign atom if any is. It needn't be the easiest site. A group's atoms all get the same velocity, and the threshold for a recoil of just one of them could be quite different. A sample was searched again in other functionals. Three thresholds in r²SCAN were checked against electron-beam damage. A threshold's largest part is the energy to free an atom, which was checked by 24 elements' cohesive energies, without zero-point or spin–orbit terms. In r²SCAN those are a mean of 0.36 eV (6%) off, and the differences between elements 0.51 eV (25%), of which 94% have the right sign. The three thresholds meet the marks that were set beforehand, and those differences miss theirs, of 20%. Neither check has a surface of this sort, so it's unchecked."], "members": [{"member": "1 in the cell, or 0.7 per nm²: ZnF from atom 113, with 4 bonds to F, O and Zn", "r²SCAN": 7.9}, {"member": "6 in the cell, or 4.5 per nm²: ZnF from atom 97, with 6 bonds to F, O and Zn", "note": "ZnF₂ leaves. Its own record lists doubts.", "r²SCAN": 6.88}, {"member": "8 in the cell, or 6.0 per nm²: ZnF from atom 75, with 4 bonds to F, O and Zn", "note": "ZnF₂ leaves. Its own record lists doubts.", "r²SCAN": 11.8}]}, {"quantity": "the frozen removal energy, in eV", "methods_and_checks": ["In VASP, on few k-points. The energy to take the kicked atoms far away with every atom frozen, theirs and the slab's, as single points on the r²SCAN structure. The slab and the free atoms are each neutral, and each the lowest that a few starting spins led to. The other methods start from r²SCAN's electronic states, and only rVV10 has long-range dispersion. Nothing relaxes, so it's more than a desorption energy. It can't be measured."], "members": [{"member": "1 in the cell, or 0.7 per nm²: ZnF from atom 113, with 4 bonds to F, O and Zn", "r²SCAN": 6.26, "r²SCAN+rVV10": 6.52, "PBEsol": 5.92, "RPBE": 4.49, "HSE06": 6.48}, {"member": "6 in the cell, or 4.5 per nm²: ZnF from atom 97, with 6 bonds to F, O and Zn", "note": "Its own record lists doubts.", "r²SCAN": 8.36, "r²SCAN+rVV10": 8.63, "PBEsol": 7.79, "RPBE": 6.15, "HSE06": 8.7}, {"member": "8 in the cell, or 6.0 per nm²: ZnF from atom 75, with 4 bonds to F, O and Zn", "note": "Its own record lists doubts.", "r²SCAN": 8.42, "r²SCAN+rVV10": 8.63, "PBEsol": 8.02, "RPBE": 6.54, "HSE06": 8.48}], "agreement": {"margin": 0.1, "all methods": {"on_each_member's_sign": {"agree": 3, "disagree": 0}, "on_each_pair's_order": {"agree": 2, "disagree": 1}}, "r²SCAN+rVV10 against r²SCAN": {"on_each_member's_sign": {"agree": 3, "disagree": 0}, "on_each_pair's_order": {"agree": 2, "disagree": 0, "too_close_to_tell": 1}, "mean_difference": 0.247, "mean_absolute_difference_as_percent_of_the_mean_size": 3.2, "mean_absolute_difference_in_changes_between_members_as_percent_of_their_mean_size": 2.8}, "PBEsol against r²SCAN": {"on_each_member's_sign": {"agree": 3, "disagree": 0}, "on_each_pair's_order": {"agree": 2, "disagree": 0, "too_close_to_tell": 1}, "mean_difference": -0.437, "mean_absolute_difference_as_percent_of_the_mean_size": 5.7, "mean_absolute_difference_in_changes_between_members_as_percent_of_their_mean_size": 10.6}, "RPBE against r²SCAN": {"on_each_member's_sign": {"agree": 3, "disagree": 0}, "on_each_pair's_order": {"agree": 2, "disagree": 0, "too_close_to_tell": 1}, "mean_difference": -1.95, "mean_absolute_difference_as_percent_of_the_mean_size": 25.4, "mean_absolute_difference_in_changes_between_members_as_percent_of_their_mean_size": 20.4}, "HSE06 against r²SCAN": {"on_each_member's_sign": {"agree": 3, "disagree": 0}, "on_each_pair's_order": {"agree": 2, "disagree": 0, "too_close_to_tell": 1}, "mean_difference": 0.207, "mean_absolute_difference_as_percent_of_the_mean_size": 2.7, "mean_absolute_difference_in_changes_between_members_as_percent_of_their_mean_size": 13.0}}}]}